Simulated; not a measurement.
{"formula": "YPO4", "space_group": "I4_1/amd", "property": "the gap in a hybrid that is tuned to an exact condition in this crystal", "method": {"name": "an optimally tuned hybrid, starting from the crystal as relaxed in r²SCAN", "program": "Our DFT code; Quantum ESPRESSO 7.5 and the patched development version 8.0dev_s227 for the tuning; Wannier90 4.0.3", "run_in": "an optimally tuned hybrid with spin–orbit coupling", "in_general": "It is a PBE-based variant of Wing et al.'s hybrid (arXiv:2012.03278). Exact exchange has a share 1/ε∞ at long range. At short range it is tuned until removing an electron from a valence Wannier function costs its level's depth. Elements beyond Ni bring spin–orbit coupling. On 16 simple solids' measured cells, ours missed measured gaps by 0.13 eV on average, 0.4 at worst, allowing for omitted zero-point motion. Quantum ESPRESSO gives the energies, Wannier90 the function, pydefect the images' term and our DFT code the bands. Our own scripts find the share and the function's level and spread, and take spin–orbit coupling and off-mesh edges from a simpler hybrid.", "caveats": ["With r²SCAN's permittivity in place of a hybrid's, this version's gaps lay 0.1 eV under the published method's on average in 16 solids, and 0.3 eV under at most."]}, "notes": ["The crystal as relaxed in r²SCAN was calculated, with no atom moved, in a hybrid based on PBE whose share of exact exchange changes smoothly with the distance between electrons, from one value to another, and is half-way at 1.3 Å. That distance, set by a range parameter of 0.2 per bohr, is held fixed. Quantum ESPRESSO and Wannier90 tuned the share, and our DFT code gave the bands.", "The share at short range was tuned on a Wannier function of the topmost isolated valence bands (8 per formula unit), the one whose mean level was highest in a first trial. Its centre is at O, and its spread is 1.73 Å².", "This is the gap of a rigid lattice. Zero-point motion narrows MgO's by 0.5 eV and LiF's by 1.2 (Miglio et al., arXiv:2011.12765; Engel et al., arXiv:2205.04265)."], "structure": {"origin_choice": 2, "cell": {"a": 6.904, "c": 6.025}, "sites": [["Y", "4a", 0, 0.75, 0.125], ["P", "4b", 0, 0.25, 0.375], ["O", "16h", 0, 0.0754, 0.2157]], "relaxed_in": "r²SCAN", "starting_structure": "a measured one from the Crystallography Open Database"}, "values": {"band_gap_by_the_optimally_tuned_hybrid_in_eV": 9.47, "excess_of_the_least_direct_gap_over_the_band_gap_by_the_optimally_tuned_hybrid_in_eV": 0.17, "tuned_share_of_exact_exchange_at_short_range_in_%": 33.8, "spread_of_the_Wannier_function_that_it's_tuned_on_in_Å²": 1.73}, "notes_on_the_results": {"notes": ["At long range the share is 32.1%, the inverse of the electronic permittivity, which by perturbation theory in r²SCAN is 3.12, the mean of the principal values 3.00, 3.00 and 3.36.", "In exact theory, taking an electron out of the highest filled level costs just that level's depth. A solid's bands are too spread out to show whether a hybrid obeys this, so it is asked of the function. In a cell of 48 atoms, with 0.80 eV added for the hole's periodic images, taking the electron out cost 0.03 eV more than the depth at a share of 33%, and 0.12 eV less than the depth at a share of 37%. A straight line through those gives the tuned share, 33.8%. An error of a tenth in the images' term would move that by 2.1 points.", "Band gap in the tuned hybrid, with spin–orbit coupling: 9.47 eV, indirect, from Γ to a point near k = (0.34, 0.34, 0). The least direct gap is 9.64 eV, at Γ. Without the coupling the band gap is the same. Here k is in the reciprocal axes of the conventional cell."]}, "run_times": {"this_calculation": ["Our DFT code, r²SCAN DFPT permittivity and Born charges with their ground state (12 atoms, 4×4×4 k-mesh): 73 s on 4 vCPUs (Intel Xeon).", "pydefect, image-charge correction: 2 s on 4 vCPUs (AMD EPYC).", "Our DFT code, PBE-based global hybrid single point with band energies (12 atoms, 32 k-points, bands at 3 k-points): 20 s on 16 vCPUs (Intel Xeon).", "Our DFT code, range-separated hybrid single point (12 atoms, 32 k-points): 13 s on 16 vCPUs (Intel Xeon).", "Our DFT code, r²SCAN+SOC single point with band energies (12 atoms, 45 k-points, with a search for the band edges over many further k-points): 59 s on 16 vCPUs (Intel Xeon).", "Our DFT code, PBE-based global hybrid+SOC single point with band energies (12 atoms, 32 k-points, bands at 2 k-points): 78 s on 16 vCPUs (Intel Xeon)."]}}